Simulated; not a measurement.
{"material": "amorphous SiO₂/largely crystalline HfO₂ with an oxide layer of 50% Nb and 50% Tb", "family": "dipole layers between amorphous silica and largely crystalline hafnia", "design": {"dopant": "Nb", "codopant": "Tb", "share": 50}, "added_cations_1e14_per_cm2": {"Nb": 3.63, "Tb": 3.63}, "method": "Learned potentials made this structure. NEP89 quenched the two films, and PET-MAD relaxed them, and then, with every mass set to 25 u, melted the middle of the stack at 5000 K, held it at 3200 K for 4.5 ps, cooled it to 1400 K in 9 ps and then to 100 K, and relaxed it. r²SCAN in our DFT code at 500 eV (PAW, Γ point, dipole correction) then relaxed it for up to 12 steps, towards 0.12 eV/Å. Atoms tagged 0 stayed where the potentials put them, and those tagged 2 moved as one body. The undoped stacks' and crystalline oxides' values were calculated beforehand in our DFT code, with the same PAW files. A threshold shift is the vacuum step of a blank, which is the same stack with a layer of HfO₂, less this stack's. The learned potential is poor for open 4f shells, so it melted Y in place of Tb, and only the DFT relaxation tells the two apart. There Tb is trivalent, with its 4f electrons held in the core, so their levels are left out of the gap.", "check_against_measurements": "This method missed its check: for six elements, differences between mean shifts were 0.32 V off, where 0.25 was allowed and predicting no change gives 0.44. That supports a large change's direction, and not its size. The other quantities are unchecked. No measured shift was compared for Nb. No measured shift was compared for Tb.", "limits": "There is no silicon channel, gate metal or fixed charge, and the layer was put at the interface by hand. The potentials have no explicit long-range electrostatics. PET-MAD's energies favour large dipoles more than r²SCAN's do, so it probably exaggerates differences between layers. The slab's free faces can set its gap. The melt's height is fixed by an assumed volume for each oxide, which the added thickness mostly repeats.", "note": "This is one small glass. Its step scatters from glass to glass by 0.6 to 1.2 V, depending on the layer, so only the mean of many is a prediction. A state's shares are as our DFT code divides it among the atoms, and another division would give other shares.", "caution": "Some of these results are doubtful; see the notes after them.", "zero_of_the_shifts": "The blank only adds HfO₂ to HfO₂, which should shift nothing, yet its vacuum step lies 0.26 ± 0.05 V from that of the stack with no layer, for an unknown cause. So the zero of these shifts is unsure by about that much, and those from the blank were mostly more negative than the measured ones. This layer's mean shift is negative from the blank and positive from the stack with no layer, so the calculation doesn't show which way it moves a threshold.", "threshold_shift_of_all_cells_V": {"mean": -0.138, "standard_error": 0.072, "cells": 128, "mean_from_the_stack_with_no_layer": 0.127}, "r2SCAN": {"vacuum_step_hafnia_less_silica_eV": -0.9, "slab_gap_eV": 3.331, "highest_filled_state_shares": {"O": 0.96, "Si": 0.0, "Hf": 0.04, "Nb": 0.0, "Tb": 0.0}, "lowest_empty_state_shares": {"O": 0.33, "Si": 0.0, "Hf": 0.02, "Nb": 0.61, "Tb": 0.04}, "threshold_shift_V": -0.78, "largest_force_left_eV_per_angstrom": 0.648, "dopants": {"Nb": {"effective_coordination_number": 4.7, "oxygen_bond_angstrom": 1.92, "share_of_its_oxygens_on_Si": 0.33, "share_of_its_oxygens_on_Hf": 0.39}, "Tb": {"effective_coordination_number": 5.55, "oxygen_bond_angstrom": 2.285, "share_of_its_oxygens_on_Si": 0.21, "share_of_its_oxygens_on_Hf": 0.58}}, "Si_O_Si_bridges": 44, "oxygens_on_one_Si": 8, "O_O_bonds": 0}, "structure_from_the_learned_potentials": {"cell_angstrom": [10.5, 10.5, 30.0], "elements": "O O Si O O Si O Si Si O O O Si O O O O O O O O O O Si O O O O O Si Si O Si Si O O O O Si O O O O Si Si O Si Si Si O O Si Si O Si O O O Si O O O Si O Si O O Si O O O Si O O Hf O O O Hf O Hf O O O O O O Hf O O Hf O O O O O Hf O Hf O Hf O Hf O Hf Hf O Hf Hf Hf O Hf O O Hf O O Hf O Hf O Hf O O O O O O O O Hf Hf O Hf O O O O Hf O Hf O O O O O Nb O Tb O O O Tb O Nb O O Tb O Nb Tb O O Nb O O O O", "tags": "101110010000011110111100011001100101111000100010100000101101001000011010121221211211122112111121122211222212222121212122112212211112111222211212111111111111111111111111", "positions_angstrom": [[6.681, 6.816, 11.369], [4.267, 9.809, 8.987], [2.387, 3.075, 10.578], [3.391, 3.621, 13.912], [1.668, 2.967, 12.033], [1.011, 0.326, 6.94], [6.202, 9.382, 7.067], [6.54, 10.16, 11.8], [4.406, 6.244, 7.409], [1.91, 1.123, 5.838], [3.037, 5.492, 7.799], [6.726, 3.792, 5.379], [10.164, 8.204, 6.827], [1.203, 6.471, 10.161], [6.863, 0.348, 13.243], [4.843, 7.354, 16.767], [7.706, 3.022, 11.849], [7.624, 4.59, 7.797], [2.571, 9.608, 10.827], [5.097, 9.417, 11.707], [3.496, 7.178, 11.288], [2.911, 1.574, 10.111], [8.337, 10.475, 8.057], [10.288, 6.881, 9.369], [7.386, 8.302, 9.106], [1.503, 3.66, 9.358], [7.749, 9.078, 11.621], [5.408, 3.419, 7.661], [9.9, 5.67, 8.363], [3.603, 8.742, 11.745], [6.446, 6.276, 12.91], [10.489, 1.35, 7.645], [3.357, 1.663, 6.365], [2.431, 5.943, 11.124], [8.288, 2.269, 6.726], [1.838, 5.527, 12.6], [5.854, 4.785, 12.656], [3.262, 4.535, 10.733], [7.732, 7.803, 10.62], [9.252, 4.658, 5.875], [2.946, 2.609, 7.646], [0.332, 9.541, 6.214], [5.312, 7.073, 13.82], [2.288, 4.052, 7.975], [7.985, 3.82, 6.407], [8.599, 2.178, 9.361], [8.189, 1.75, 10.874], [4.647, 9.438, 7.446], [2.867, 0.026, 9.506], [0.233, 6.815, 6.192], [1.908, 10.267, 8.164], [6.268, 4.406, 8.65], [8.918, 1.454, 7.964], [4.84, 5.424, 6.043], [6.166, 3.546, 11.695], [10.433, 8.205, 8.441], [0.846, 3.925, 14.462], [6.136, 3.836, 10.117], [7.622, 9.087, 7.721], [9.184, 7.091, 10.529], [4.16, 0.255, 6.593], [5.475, 5.844, 8.617], [1.932, 4.033, 13.283], [4.175, 7.852, 7.199], [10.364, 5.351, 6.831], [8.543, 8.26, 6.668], [1.026, 4.237, 6.974], [4.33, 2.332, 13.624], [0.846, 10.47, 13.206], [4.233, 2.712, 5.449], [6.826, 0.814, 10.697], [5.255, 3.833, 6.064], [8.166, 2.667, 18.955], [6.677, 0.78, 24.56], [6.513, 2.412, 20.242], [6.68, 4.28, 24.57], [1.426, 0.778, 24.561], [2.81, 9.196, 18.479], [2.722, 9.52, 24.192], [7.557, 4.45, 16.225], [1.427, 5.948, 20.433], [9.447, 2.528, 22.801], [0.173, 1.138, 20.947], [0.303, 5.962, 18.803], [2.925, 4.09, 20.43], [9.119, 7.78, 24.613], [6.725, 6.026, 22.609], [9.561, 7.582, 19.141], [7.892, 0.544, 20.212], [6.722, 9.53, 22.603], [1.506, 2.674, 20.604], [7.986, 8.024, 20.447], [0.417, 7.925, 17.23], [0.243, 7.526, 20.844], [6.726, 2.536, 22.607], [3.145, 8.79, 13.341], [6.739, 6.199, 20.468], [1.474, 6.024, 22.609], [2.724, 2.524, 24.195], [6.678, 7.781, 24.562], [8.306, 2.678, 16.86], [8.336, 7.961, 17.3], [7.974, 9.526, 24.187], [4.194, 9.522, 22.801], [0.06, 0.778, 23.087], [7.974, 2.526, 24.191], [0.329, 4.205, 20.917], [7.974, 6.027, 24.194], [2.723, 6.022, 24.196], [0.059, 7.777, 23.088], [3.867, 7.774, 24.619], [1.136, 2.632, 16.894], [3.872, 4.272, 24.621], [9.938, 6.61, 15.227], [5.308, 7.774, 23.091], [5.345, 7.724, 20.844], [4.196, 6.024, 22.808], [9.579, 1.002, 19.302], [1.426, 7.774, 24.564], [0.063, 4.277, 23.091], [1.367, 1.898, 18.758], [3.991, 4.442, 18.817], [9.119, 0.774, 24.612], [9.446, 9.528, 22.796], [5.476, 5.932, 18.792], [3.867, 0.769, 24.614], [1.476, 2.534, 22.608], [2.547, 8.951, 15.772], [2.508, 4.106, 17.429], [5.461, 0.797, 20.949], [4.316, 7.946, 18.709], [5.313, 4.276, 23.095], [5.824, 9.186, 18.717], [1.302, 9.758, 17.384], [5.187, 2.886, 18.833], [4.199, 2.526, 22.808], [1.472, 9.525, 22.605], [9.122, 4.275, 24.615], [5.308, 0.774, 23.089], [8.743, 2.334, 14.843], [6.602, 9.553, 20.475], [1.43, 4.277, 24.569], [0.096, 9.759, 15.509], [9.447, 6.027, 22.805], [7.065, 1.046, 16.746], [7.787, 6.147, 13.76], [6.364, 0.337, 15.18], [5.091, 9.622, 15.371], [1.07, 5.842, 16.678], [2.992, 6.402, 19.247], [5.048, 2.46, 12.165], [8.056, 9.447, 14.972], [9.091, 4.56, 14.512], [5.393, 1.991, 14.793], [2.174, 10.332, 14.358], [8.099, 5.987, 19.02], [5.987, 4.312, 20.921], [6.937, 6.249, 17.149], [3.368, 1.024, 13.55], [3.962, 7.682, 15.076], [9.275, 0.548, 13.715], [1.928, 0.97, 16.027], [2.805, 6.34, 15.292], [9.395, 8.322, 15.788], [10.201, 9.671, 18.803], [9.346, 1.049, 11.678], [9.932, 1.436, 17.286], [10.163, 3.992, 16.715]]}, "structure_after_r2SCAN": {"cell_angstrom": [10.5, 10.5, 30.0], "elements": "O O Si O O Si O Si Si O O O Si O O O O O O O O O O Si O O O O O Si Si O Si Si O O O O Si O O O O Si Si O Si Si Si O O Si Si O Si O O O Si O O O Si O Si O O Si O O O Si O O Hf O O O Hf O Hf O O O O O O Hf O O Hf O O O O O Hf O Hf O Hf O Hf O Hf Hf O Hf Hf Hf O Hf O O Hf O O Hf O Hf O Hf O O O O O O O O Hf Hf O Hf O O O O Hf O Hf O O O O O Nb O Tb O O O Tb O Nb O O Tb O Nb Tb O O Nb O O O O", "tags": "101110010000011110111100011001100101111000100010100000101101001000011010121221211211122112111121122211222212222121212122112212211112111222211212111111111111111111111111", "positions_angstrom": [[6.772, 6.763, 11.44], [4.267, 9.809, 8.987], [2.376, 3.018, 10.521], [3.373, 3.532, 13.836], [1.641, 2.918, 11.951], [1.011, 0.326, 6.94], [6.202, 9.382, 7.067], [6.442, 10.115, 11.676], [4.406, 6.244, 7.409], [1.91, 1.123, 5.838], [3.037, 5.492, 7.799], [6.726, 3.792, 5.379], [10.164, 8.204, 6.827], [1.189, 6.421, 10.124], [6.638, 0.297, 13.114], [4.584, 7.09, 16.499], [7.793, 2.884, 11.842], [7.624, 4.59, 7.797], [2.516, 9.517, 10.73], [5.073, 9.28, 11.499], [3.546, 7.06, 11.027], [2.936, 1.533, 10.081], [8.337, 10.475, 8.057], [10.288, 6.881, 9.369], [7.386, 8.302, 9.106], [1.465, 3.616, 9.326], [7.72, 9.07, 11.608], [5.408, 3.419, 7.661], [9.9, 5.67, 8.363], [3.588, 8.599, 11.543], [6.413, 6.308, 12.981], [10.489, 1.35, 7.645], [3.357, 1.663, 6.365], [2.449, 5.849, 11.018], [8.288, 2.269, 6.726], [1.901, 5.448, 12.506], [6.301, 4.678, 12.808], [3.29, 4.447, 10.62], [7.737, 7.787, 10.615], [9.252, 4.658, 5.875], [2.946, 2.609, 7.646], [0.332, 9.541, 6.214], [5.029, 6.872, 13.6], [2.288, 4.052, 7.975], [7.985, 3.82, 6.407], [8.599, 2.178, 9.361], [8.206, 1.615, 10.826], [4.647, 9.438, 7.446], [2.858, 0.003, 9.486], [0.233, 6.815, 6.192], [1.908, 10.267, 8.164], [6.268, 4.406, 8.65], [8.918, 1.454, 7.964], [4.84, 5.424, 6.043], [6.281, 3.497, 11.702], [10.433, 8.205, 8.441], [0.761, 3.776, 14.32], [6.237, 3.907, 10.152], [7.622, 9.087, 7.721], [9.196, 7.098, 10.54], [4.16, 0.255, 6.593], [5.475, 5.844, 8.617], [1.909, 3.955, 13.217], [4.175, 7.852, 7.199], [10.364, 5.351, 6.831], [8.543, 8.26, 6.668], [1.026, 4.237, 6.974], [4.309, 2.232, 13.539], [0.785, 10.288, 13.071], [4.233, 2.712, 5.449], [6.788, 0.768, 10.586], [5.255, 3.833, 6.064], [7.91, 2.207, 18.703], [6.306, 0.315, 24.247], [6.194, 1.934, 19.941], [6.309, 3.814, 24.257], [1.055, 0.313, 24.248], [2.309, 8.605, 18.022], [2.35, 9.055, 23.879], [7.364, 3.984, 15.871], [1.05, 5.473, 20.133], [9.076, 2.062, 22.488], [-0.193, 0.652, 20.653], [-0.016, 5.495, 18.48], [2.563, 3.604, 20.192], [8.747, 7.314, 24.3], [6.354, 5.561, 22.296], [9.204, 7.075, 18.783], [7.525, 0.072, 19.902], [6.351, 9.064, 22.29], [1.142, 2.212, 20.317], [7.581, 7.559, 20.044], [-0.062, 7.413, 16.84], [-0.168, 7.03, 20.525], [6.355, 2.071, 22.294], [3.07, 8.586, 13.088], [6.374, 5.748, 20.13], [1.103, 5.559, 22.296], [2.353, 2.058, 23.881], [6.307, 7.316, 24.249], [8.126, 2.26, 16.633], [7.933, 7.427, 16.916], [7.602, 9.061, 23.874], [3.823, 9.057, 22.488], [-0.311, 0.312, 22.774], [7.603, 2.06, 23.878], [-0.051, 3.736, 20.604], [7.603, 5.561, 23.881], [2.351, 5.556, 23.883], [-0.312, 7.311, 22.775], [3.496, 7.308, 24.306], [0.913, 2.173, 16.704], [3.501, 3.807, 24.308], [9.778, 6.04, 14.864], [4.937, 7.309, 22.778], [4.983, 7.266, 20.535], [3.825, 5.559, 22.495], [9.234, 0.474, 19.024], [1.054, 7.308, 24.251], [-0.308, 3.812, 22.778], [1.095, 1.4, 18.511], [3.719, 3.973, 18.647], [8.747, 0.309, 24.299], [9.074, 9.063, 22.482], [5.115, 5.52, 18.456], [3.495, 0.303, 24.301], [1.105, 2.068, 22.294], [2.136, 8.597, 15.357], [2.284, 3.635, 17.218], [5.111, 0.364, 20.651], [3.909, 7.524, 18.43], [4.942, 3.811, 22.782], [5.288, 8.899, 18.473], [0.78, 9.24, 16.96], [4.912, 2.412, 18.511], [3.827, 2.061, 22.494], [1.101, 9.06, 22.292], [8.75, 3.81, 24.301], [4.936, 0.309, 22.776], [8.655, 1.912, 14.636], [6.217, 9.098, 20.171], [1.058, 3.811, 24.256], [-0.442, 9.154, 15.125], [9.075, 5.562, 22.492], [6.834, 0.66, 16.583], [7.561, 6.45, 14.13], [6.107, -0.024, 15.034], [4.596, 9.485, 15.141], [0.802, 5.376, 16.352], [2.674, 5.937, 19.04], [5.075, 2.515, 12.116], [7.56, 9.148, 14.756], [8.861, 4.09, 14.195], [5.296, 1.812, 14.724], [2.201, 10.161, 14.074], [7.725, 5.483, 18.674], [5.534, 3.863, 20.57], [6.547, 5.754, 16.768], [3.323, 0.966, 13.292], [3.645, 7.426, 14.872], [9.091, 0.087, 13.571], [1.606, 0.546, 15.729], [2.599, 6.004, 15.105], [8.902, 7.686, 15.332], [9.795, 9.142, 18.49], [9.331, 0.821, 11.56], [9.701, 0.904, 17.02], [9.927, 3.492, 16.498]]}, "notes_on_the_results": {"known_limit": "Where our DFT code holds a lanthanide's 4f shell in the core, it uses pslibrary's PAW files with an added f projector. That projector was set by agreement with VASP, so a repeat in VASP isn't wholly independent. "}, "run_times": ["melt and quench of 2 cells with the learned potential PET-MAD, 64 runs (168 atoms): 2,110 to 5,756 s each on 4 vCPUs (AMD EPYC, Intel Xeon).", "r²SCAN relaxation in our DFT code, 128 runs (168 atoms): 141 to 1,227 s each on 16 vCPUs (AMD EPYC, Intel Xeon).", "HSE06 single point in our DFT code, 4 runs (168 atoms): 643 to 1,823 s each on 16 vCPUs (AMD EPYC, Intel Xeon)."]}